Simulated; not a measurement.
{"formula": "Ba4CuSb3O12", "space_group": "Im-3m", "property": "magnetic moments under pressure", "method": {"name": "r²SCAN, from cells of slightly less and more volume with the shape and atoms relaxed, at 0 K", "program": "dft", "known_error": "In our tests of r²SCAN on three strongly magnetic metals, the net moment's fall with pressure was within 12% of the measured one in two of them, but three times too small in YFe₂, and in 29 crystals whose d ln m/d ln V was 1 or more, another meta-GGA found no magnetic order in half, and typically differed by a factor of two in the rest."}, "notes": ["The values leave out spin–orbit coupling.", "The remaining notes are on the crystal's structure and ground state.", "r²SCAN binds monovalent Cu in oxides too weakly against divalent Cu and the metal, by about 0.1 eV for each Cu atom in our test against measurement. So it makes Cu₂O unstable against CuO and Cu, though the real one is stable.", "Without a U, r²SCAN can turn an insulating oxide or halide with moments into a metal.", "r²SCAN can give a metal moments that are too large, or that the real one lacks, and can choose the wrong order."], "caution": "The crystal's structure or ground state is in some doubt; see the notes after the results.", "structure": {"cell": {"a": 8.258}, "sites": [["Ba", "8c", 0.25, 0.25, 0.25], ["Cu", "2a", 0, 0, 0], ["Sb", "6b", 0, 0.5, 0.5], ["O", "12d", 0.25, 0, 0.5], ["O", "12e", 0.2659, 0, 0]], "relaxed_in": "r²SCAN", "starting_structure": "a calculated one from the Alexandria database"}, "values": {"log_moment_slope_with_log_volume": null, "hydrostatic_bulk_modulus_GPa": 132}, "ground_state": {"method": "r²SCAN", "program": "dft", "energy_above_hull_meV_per_atom": 2, "magnetic_order": "ferromagnetic", "kind_of_order_is_decided_in_this_method": false}, "notes_on_the_results": {"notes": ["With 2% less and more volume (steps of 0.02 in ln V), and the shape and atoms relaxed, in the same magnetic order, the pressure changes by +2.77 and −2.50 GPa, which is a bulk modulus of 132 GPa.", "The moments are too weak for a slope, at 0.007 μB per atom. From the squeezed cell to the stretched one, the integral of the spin density's size is 0.007, 0.007 and 0.007 μB per atom.", "The remaining notes are on the crystal's structure and ground state.", "The magnetic order is undecided, since no order with opposed spins was tried.", "Spin–orbit coupling takes the ground state's density of states at the Fermi level from 0.11 to 0.05 per eV per atom."]}, "run_times": {"this_property": ["r²SCAN relaxation in a fixed cell, 3 runs (20 atoms, 7×7×7 k-mesh, spin-polarised, 3 steps): 17 to 31 s each on 16 vCPUs (AMD EPYC), summing to 68 s."]}}